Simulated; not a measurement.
{"formula": "Bi", "space_group": "C2/m", "property": "electric field gradients and quadrupole couplings", "method": {"name": "r²SCAN+rVV10", "program": "dft", "known_error": "In our tests on 74 crystals, 83 quadrupole couplings of various elements lay typically 10% from the measured ones, and within 25% four times in five, though small ones can be far off."}, "notes": ["Spin–orbit coupling is left out, which can move the gradients at and beside Bi. In our tests it moved some heavy elements' by next to nothing, and Bi's in Bi₂Se₃ by over half."], "caution": "The crystal's structure or ground state is in some doubt; see the notes after the results.", "values": {"sites": {"Bi": {"Vzz_1e21_V_per_m2": -12.2, "asymmetry": 0.29, "Vzz_axis": "towards a neighbouring Bi", "isotope": "209Bi", "quadrupole_coupling_size_MHz": 125, "highest_NQR_line_MHz": 20.7}}}, "measured": ["Measured on Bi (R-3m): quadrupole coupling 48.8 MHz (for Bi, for ²⁰⁹Bi, at 300 K, by nuclear quadrupole resonance, on a polycrystal)."], "structure": {"cell": {"a": 6.79, "b": 6.233, "c": 3.318, "beta": 109.23}, "sites": [["Bi", "4i", 0.2411, 0, 0.1223]], "relaxed_in": "r²SCAN+rVV10", "starting_structure": "a calculated one from the Materials Project"}, "ground_state": {"method": "r²SCAN+rVV10", "program": "dft", "energy_above_hull_meV_per_atom": 66, "magnetic_order": "none"}, "notes_on_the_results": {"notes": ["The gradients are for atoms at rest. Vzz is the tensor's principal value of largest size. A coupling is the size of eQVzz/h, for the isotope's tabulated quadrupole moment Q (Stone, IAEA, INDC(NDS)-0833, 2021, and for Bi arXiv:2503.19488). The gradients are calculated with harder PAW data than usual.", "By Löwdin's projections, Bi's p orbital along the axis of Vzz holds 1.05 electrons, and the two across it 1.01 each on average. These counts move charge from anions to cations, so they compare only between sites with like neighbours, and to about 0.03 electron. In our tests an imbalance of under 0.2 electron followed the gradient poorly.", "The remaining notes are on the crystal's structure and ground state.", "Started from a learned potential's guess instead, DFT relaxes the crystal into another form, with space group Pm-3m and 33.80 Å³ per atom, which is 13 meV per atom lower.", "Another structure of this formula, a measured one (COD 9009658) in space group R-3m, lies 66 meV per atom below the crystal."]}, "run_times": {"this_property": ["r²SCAN+rVV10 single point with electric field gradients, 2 runs (2 atoms, 800 eV cutoff): 23 s (6,292 k-points) and 53 s (16,200 k-points) on 16 vCPUs (AMD EPYC).", "r²SCAN+rVV10 single point (2 atoms, 3,564 k-points): 7 s on 16 vCPUs (AMD EPYC).", "Together these used 22 vCPU-minutes."]}}